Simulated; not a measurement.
{"formula": "SrCa2Ag", "space_group": "P4mm", "property": "electric field gradients and quadrupole couplings", "method": {"name": "r²SCAN", "program": "dft", "known_error": "In our tests on 74 crystals, 83 quadrupole couplings of various elements lay typically 10% from the measured ones, and within 25% four times in five, though small ones can be far off."}, "notes": ["The gradients are for atoms at rest. Vzz is the tensor's principal value of largest size. A coupling is the size of eQVzz/h, for the isotope's tabulated quadrupole moment Q (Stone, IAEA, INDC(NDS)-0833, 2021). A site's number counts its element's sites in the structure's order."], "caution": "Some of these results are doubtful; see the notes after them.", "structure": {"cell": {"a": 3.855, "c": 9.79}, "sites": [["Sr", "1a", 0, 0, 0], ["Ca", "1a", 0, 0, 0.376], ["Ca", "1b", 0.5, 0.5, 0.6732], ["Ag", "1b", 0.5, 0.5, 0.2054]], "relaxed_in": "r²SCAN", "starting_structure": "a calculated one from the Alexandria database"}, "values": {"sites": {"Sr": {"Vzz_1e21_V_per_m2": -1.51, "asymmetry": 0.0, "isotope": "87Sr", "quadrupole_coupling_size_MHz": 11.1, "highest_NQR_line_MHz": 1.85}, "Ca1": {"Vzz_1e21_V_per_m2": 0.64, "asymmetry": 0.0, "Vzz_axis": "along c", "isotope": "43Ca", "quadrupole_coupling_size_MHz": 0.635, "highest_NQR_line_MHz": 0.136}, "Ca2": {"Vzz_1e21_V_per_m2": -0.41, "asymmetry": 0.0, "Vzz_axis": "along c", "isotope": "43Ca", "quadrupole_coupling_size_MHz": 0.407, "highest_NQR_line_MHz": 0.087}, "Ag": {"Vzz_1e21_V_per_m2": -0.39, "asymmetry": 0.0}}}, "ground_state": {"method": "r²SCAN", "program": "dft", "energy_above_hull_meV_per_atom": 53, "magnetic_order": "none"}, "notes_on_the_results": {"notes": ["At Sr and Ag, a coarser mesh of k-points may change the gradient by up to a quarter, or by 0.04 × 10²¹ V/m² where it is small.", "The remaining notes are on the crystal's structure and ground state.", "Another structure of this formula, one from Alexandria in space group Cmcm, lies 36 meV per atom below the crystal."]}, "run_times": {"this_property": ["r²SCAN single point with electric field gradients (4 atoms, 7,056 k-points): 34 s on 16 vCPUs (Intel Xeon).", "r²SCAN single point with electric field gradients (4 atoms, 2,700 k-points): 67 s on 4 vCPUs (Intel Xeon).", "Together these used 14 vCPU-minutes."]}}